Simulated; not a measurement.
{"what": "The passage of one Ne atom from the gas through graphene with a divacancy rebuilt as three pentagons and three heptagons.", "series": ["Gases through graphene with a divacancy rebuilt as three pentagons and three heptagons (the gas changes)", "Ne through openings in graphene (the opening changes)"], "method": "Plane-wave PAW DFT in VASP 6.6.1, with Gaussian smearing of 0.05 eV, and a correction of the energy for the cell's dipole. Structures, and every value that names no other method, are from r²SCAN+rVV10 on a shifted 2×2 k-mesh, at its own lattice constant. Structures, paths and vibrations are on quicker settings (450 eV, coarser grids and softer datasets), and the values under energies are single points at 500 eV. At each minimum and top the next lower total moment was tried too. So was the next higher, if the free guest and the empty sheet have that much, if moments were opposed, or if the gap for turning a spin was under 1.2 eV. Where a low-lying state had two or more unpaired electrons on separate atoms, one start with those opposed was tried as well. The values of HSE06+D3(BJ), rev-vdW-DF2, RPBE+D3(0) are single points at those structures, from r²SCAN+rVV10's lowest spin state and any of another total within 0.4 eV, and not their own minima or saddles. D3 is added by the library dftd3, with no three-body term. Each value under energies includes the change that r²SCAN+rVV10 gave on a shifted 4×4 k-mesh. The periodic cell is neutral, with one guest, and the sheet free-standing, with no substrate or field. Spin is collinear, with no spin–orbit coupling. Energies are static, with no zero-point or thermal terms, except where they say so.", "search": "The learned potential PET-MAD-S 1.6 proposed the structures. It relaxed the gas from 36 random places and turns within the sheet, each at a fixed height and within 1.9 Å of the defect's middle, and from ten above it. From 4 of the lowest of those in which the gas and the sheet stayed whole, it pulled the gas out to both sides, which gave 4 whole ways through. r²SCAN+rVV10 followed the lowest from end to end, by our own optimiser: each image was relaxed across the path, with a spring to its proposed place, and the saddles of any highest humps were then converged with no spring. A saddle's order was tested only in the gas's own vibrations. Minima were relaxed in r²SCAN+rVV10 with every atom free and the cell fixed. No way was tried on which the gas comes out in pieces or changes atoms with the sheet, and reactions weren't searched for, so a lower route or minimum may exist.", "lab_check": "This kind missed four of its five marks against measurements, in r²SCAN+rVV10, one of them only for want of two rates. The barriers out of bilayer silica's cage for Ar, Kr and Xe are 1% under, 11% over and 22% over those that we infer from release temperatures on Ru (Zhong et al., Adv. Funct. Mater. 29, 1806583), so their rise from Ar to Xe is 57% too steep. Ten wells on graphene are 19% deeper in all than values scaled from graphite's, and neon's twice as deep. Three wells' heights are within 4%. Of twelve measured limits on rates through perfect sheets, ten are met, and for two we have no rate. We found no measured barrier for a known vacancy, boundary or hole, so those are unchecked.", "known_errors": "The search can miss a lower path or minimum. Eight random cases were searched again, harder and from another seed: seven gave the same within 2 meV, and one a top 16% higher. In cells 1.8 times as large, three cases on graphene and h-BN had tops and wells within 7%. The other functionals are at the main one's lattice constant, so part of their spread is strain. In graphene and h-BN, RPBE gains about 0.8 eV for each Å by which the sheet's bonds lengthen in all, which can be most of a low barrier, and rev-vdW-DF2 a third of that. On the chalcogenides that turns the relaxations' noise into up to 0.01 eV, or all of helium's well. ", "definitions": "Energies count from the free, relaxed gas and the empty sheet, unless they say otherwise. The path runs from above the sheet to below it. A height is that of the gas's centre of mass over the sheet's middle plane, as that lies about the opening. A well is a minimum in which the gas is whole, and none of its atoms lies within 1.2 times their covalent radii's sum of one of the sheet's. A minimum that fails that test counts as bonded, but for a noble gas's. The energy that is simply called the well's is that of the lowest before the path's first hump, or where the faces are alike, of any deeper one after its last, whose mirror image would come first. One within the opening is any between the first and last humps, and can lie outside the sheet. The contacts are the shortest, and the tightest for the atoms' covalent radii, and needn't be whole shells. An element's widening is the mean move, away from the gas and within the sheet's plane, of its atom that is nearest to the gas and any up to 0.3 Å further.", "empty_sheet": {"cell": "C70", "lattice_constant_A": 2.456, "faces_are_alike": true, "widest_straight_channel_radius_to_the_nuclei_A": 1.59, "buckling_A": 0.0, "cell_moment_muB": 0, "about": "It was relaxed from the lowest form that an earlier search, in our DFT code, had found from starts near the plain cut. One whose atoms have hopped to other sites could be lower."}, "free_gas": {"moment_muB": 0}, "energies": {"top_over_the_free_gas_eV": {"r²SCAN+rVV10": 10.17, "HSE06+D3(BJ)": 10.54, "rev-vdW-DF2": 10.44, "RPBE+D3(0)": 10.79}, "well_over_the_free_gas_eV": {"r²SCAN+rVV10": -0.061, "HSE06+D3(BJ)": -0.028, "rev-vdW-DF2": -0.036, "RPBE+D3(0)": -0.031}, "top_over_the_well_eV": {"r²SCAN+rVV10": 10.23, "HSE06+D3(BJ)": 10.57, "rev-vdW-DF2": 10.47, "RPBE+D3(0)": 10.82}}, "agreement": {"top_over_the_free_gas": "The 4 functionals span 0.62 eV (6% of r²SCAN+rVV10's value), and agree on the sign.", "well_over_the_free_gas": "The 4 functionals span 0.033 eV (54% of r²SCAN+rVV10's value), and agree on the sign."}, "the_gas's_vibrations_per_cm": {"about": "Harmonic, with the sheet held still, and negative where imaginary. Those under about 100 are within the noise.", "at_the_top": [401, 619], "along_the_path": -288}, "what_zero_point_energy_would_add_to_the_top_eV": 0.063, "rates": {"about": "Passages a second through one opening, from the gas at 1 bar, by harmonic transition-state theory with no tunnelling: the prefactor times exp(−top/kT). The prefactor has the ideal gas's free energy, and its vibrations and zero-point energy, free and at the top, with the sheet held still and soft or imaginary modes taken as at least 50 cm⁻¹. It counts one saddle, however many alike there are, and assumes that the opening is empty, so it's rough, by a factor of ten or more. A method whose rate would exceed that at which the gas arrives at the channel is left out.", "at_25_C": {"the_gas's_entropy_J_per_mol_K": 146, "log10_of_arrivals_per_s": 8.4, "log10_of_the_prefactor_per_s": 5.3, "log10_of_the_rate_per_s": {"r²SCAN+rVV10": -166.7, "HSE06+D3(BJ)": -172.9, "rev-vdW-DF2": -171.2, "RPBE+D3(0)": -177.1}, "spread_in_decades": 10.5}, "at_400_C": {"the_gas's_entropy_J_per_mol_K": 163, "log10_of_arrivals_per_s": 8.3, "log10_of_the_prefactor_per_s": 5.6, "log10_of_the_rate_per_s": {"r²SCAN+rVV10": -70.5, "HSE06+D3(BJ)": -73.3, "rev-vdW-DF2": -72.6, "RPBE+D3(0)": -75.2}, "spread_in_decades": 4.6}}, "well_before_the_top": {"height_A": 2.88, "from_the_axis_A": 1.98, "closest_contacts_A": ["Ne to C 3.25", "Ne to C 3.27", "Ne to C 3.32", "Ne to C 3.33", "Ne to C 3.39", "Ne to C 3.40"], "bader_charge_e": -0.01, "largest_move_of_a_sheet_atom_A": 0.0, "cell_moment_muB": 0}, "top_of_the_path": {"height_A": -0.47, "from_the_axis_A": 1.77, "closest_contacts_A": ["Ne to C 1.83", "Ne to C 1.95", "Ne to C 2.11", "Ne to C 2.15", "Ne to C 2.16", "Ne to C 2.18"], "bader_charge_e": -0.03, "widening_A": {"C": 0.52}, "largest_move_of_a_sheet_atom_A": 1.37, "sheet_bonds_opened": ["C–C from 1.52 to 3.26 Å"], "cell_moment_muB": {"r²SCAN+rVV10": 0.02, "HSE06+D3(BJ)": 0.0, "rev-vdW-DF2": 0.06, "RPBE+D3(0)": 0.04}, "largest_opposed_moments_in_the_atoms'_spheres_muB": {"r²SCAN+rVV10": [0.61, -0.4], "HSE06+D3(BJ)": [0.62, -0.42], "rev-vdW-DF2": [0.51, -0.33], "RPBE+D3(0)": [0.52, -0.35]}, "about_the_moments": "On the finer k-mesh r²SCAN+rVV10 gives the cell 0.32 μB, so these moments come partly from the coarser one.", "energy_of_deforming_the_sheet_alone_eV": 6.59}, "path": {"about": "In r²SCAN+rVV10 on the quicker settings and the coarser mesh, with the smearing's entropy. Here energies count from the first image, in which the gas is already near the sheet, at about -0.05 eV from the free gas. The images include the saddles that were climbed. The others are only roughly relaxed, on springs, and can lie a few per cent over those. Of two humps that mirror each other only one was climbed.", "images_height_A": [3.0, 2.47, 2.01, 1.5, 0.98, 0.55, 0.08, -0.47, -0.53, -0.95, -1.48, -2.0, -2.47, -3.0], "images_eV": [0.0, 0.05, 0.4, 1.44, 3.63, 6.67, 9.32, 10.15, 8.78, 4.12, 1.45, 0.38, 0.04, 0.0], "images_cell_moment_muB": [0.0, 0.0, 0.0, 0.0, 0.0, 0.0, 0.0, 0.0, 0.0, 0.0, 0.0, 0.0, 0.0, 0.0], "saddles": [{"height_A": -0.47, "eV": 10.15}]}, "structures": {"about": "Cartesian positions in Å, from r²SCAN+rVV10, of the guest and then of 24 of the sheet's atoms about its way.", "cell": [[14.737, 0.0, 0.0], [-7.368, 12.762, 0.0], [0.0, 0.0, 14.0]], "empty": ["C -1.27 3.60 0.00", "C -0.17 2.70 0.00", "C 2.36 -2.65 0.00", "C 2.42 -1.20 0.00", "C 2.42 1.20 0.00", "C 3.75 0.70 0.00", "C 1.12 3.37 0.00", "C 2.36 2.65 0.00", "C -4.78 -1.42 0.00", "C -4.78 1.42 0.00", "C -3.48 0.72 0.00", "C -2.48 -2.90 0.00", "C -1.27 -3.60 0.00", "C -3.48 -0.72 0.00", "C -2.25 -1.50 0.00", "C -2.25 1.50 0.00", "C -3.70 3.60 0.00", "C -2.48 2.90 0.00", "C -0.17 -2.70 0.00", "C 1.12 -3.37 0.00", "C 0.00 0.00 0.00", "C 1.49 0.00 0.00", "C -0.74 1.29 0.00", "C -0.74 -1.29 0.00"], "well_before_the_top": ["Ne 1.01 -1.71 2.88", "C -1.27 3.60 0.00", "C -0.17 2.70 0.00", "C 2.36 -2.65 0.00", "C 2.42 -1.20 0.00", "C 2.42 1.20 0.00", "C 3.75 0.70 0.00", "C 1.12 3.37 0.00", "C 2.36 2.65 0.00", "C -4.78 -1.42 0.00", "C -4.78 1.42 0.00", "C -3.48 0.72 0.00", "C -2.48 -2.90 0.00", "C -1.27 -3.60 0.00", "C -3.48 -0.72 0.00", "C -2.25 -1.50 0.00", "C -2.25 1.50 0.00", "C -3.70 3.60 0.00", "C -2.48 2.90 0.00", "C -0.17 -2.70 0.00", "C 1.12 -3.37 0.00", "C 0.00 0.00 0.00", "C 1.49 0.00 0.00", "C -0.74 1.29 0.00", "C -0.74 -1.29 0.00"], "top_of_the_path": ["Ne -1.67 0.59 -0.38", "C -1.31 3.50 -0.38", "C -0.08 2.70 -0.10", "C 2.41 -2.70 0.15", "C 2.55 -1.27 0.21", "C 2.50 1.18 0.23", "C 3.81 0.68 0.26", "C 1.18 3.43 0.05", "C 2.39 2.65 0.18", "C -4.82 -1.41 -0.19", "C -4.98 1.45 -0.31", "C -3.79 0.76 -0.66", "C -2.48 -2.87 -0.02", "C -1.28 -3.57 0.09", "C -3.56 -0.70 -0.36", "C -2.27 -1.47 -0.13", "C -2.90 1.68 -1.19", "C -3.79 3.64 -0.36", "C -2.60 2.93 -0.68", "C -0.15 -2.69 0.11", "C 1.14 -3.37 0.14", "C 0.26 -0.07 0.14", "C 1.67 -0.11 0.22", "C 0.07 1.35 0.11", "C -0.66 -1.30 0.03"]}, "run_times": ["r²SCAN+rVV10 relaxations of the perfect sheet's unit in VASP, at eight lattice constants (2 atoms): 292 s on 8 vCPUs (AMD EPYC).", "r²SCAN+rVV10 relaxation in VASP, with any trials of other spin states, 5 runs (70 to 71 atoms): 1,728 to 6,605 s each on 16 vCPUs (AMD EPYC, Intel Xeon).", "a search for resting places and paths, by the learned potential PET-MAD-S 1.6 (71 atoms): 517 s on 8 vCPUs (AMD EPYC).", "r²SCAN+rVV10 relaxation of one image across its path, in VASP, 15 runs (71 atoms): 276 to 2,082 s each on 16 vCPUs (AMD EPYC, Intel Xeon).", "r²SCAN+rVV10 search for a saddle in VASP, with the guest's vibrations and any trials of other spin states there (71 atoms): 14,101 s on 16 vCPUs (Intel Xeon).", "single points in VASP, with any trials of other spin states, by r²SCAN+rVV10, rev-vdW-DF2, RPBE+D3(0), 3 runs (70 to 71 atoms): 5,606 to 11,172 s each on 16 vCPUs (AMD EPYC, Intel Xeon).", "single points in VASP, with any trials of other spin states, by r²SCAN+rVV10, HSE06+D3(BJ), 3 runs (70 to 71 atoms): 5,901 to 9,150 s each on 32 vCPUs (AMD EPYC, Intel Xeon).", "single points in VASP, with any trials of other spin states, by r²SCAN+rVV10 (70 atoms): 5,647 s on 16 vCPUs (AMD EPYC).", "single points in VASP, with any trials of other spin states, by r²SCAN+rVV10, rev-vdW-DF2, RPBE+D3(0) (1 atoms): 257 s on 8 vCPUs (AMD EPYC).", "single points in VASP, with any trials of other spin states, by r²SCAN+rVV10, HSE06+D3(BJ) (1 atoms): 100 s on 8 vCPUs (AMD EPYC).", "single points in VASP, with any trials of other spin states, by r²SCAN+rVV10 (1 atoms): 58 s on 8 vCPUs (AMD EPYC)."]}